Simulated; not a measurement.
{"formula": "C2H4N6O2", "space_group": "C2/c", "property": "orbital make-up of the electronic states", "method": {"name": "r²SCAN+rVV10, with Löwdin's projections of the states", "program": "our DFT code", "known_error": "In our tests on 61 crystals, our DFT code and VASP agreed within 0.05 eV on a centre and 1 point on a share nine times in ten, but another choice of orbitals often changes a share by 10 to 60% of itself, and typically moves a centre by 0.1 eV, or by 0.3 for an early metal's d and 0.7 for a metal's p."}, "notes": ["Our DFT code projects the states on free atoms' orbitals, made orthogonal by Löwdin's method, and our own script averages over energy, so counts and shares are approximate.", "A shell's centre is the mean energy of the middle 80% of its filled states, over all its element's atoms, and its marks are the means around their 10% and 90% points. Its count includes its share of the bonds, so a formally empty shell has one too.", "Energies are from the valence-band top, and states are counted down to −12 eV. A shell may have gaps between its marks, so its centre is a mean and needn't be a level. Weight in a distant band can pull a mark far out, and the centre too.", "The shares of the highest filled and the lowest empty state are means over any states that are degenerate with them. Those within 0.3 eV can differ, since a flatter band nearby can outweigh that state.", "The rest of the states lies in shells that aren't named, such as most elements' outer s, or in no orbital, as between the atoms.", "The remaining notes are on the crystal's structure and ground state.", "In a crystal of molecules, the gap in r²SCAN+rVV10 was typically 35 to 45% narrower than by G₀W₀ in our tests."], "caution": "Some of these results are doubtful; see the notes after them.", "structure": {"cell": {"a": 12.664, "b": 4.727, "c": 17.989, "beta": 100.02}, "sites": [["C", "8f", 0.0988, 0.2479, 0.0829], ["C", "8f", 0.1875, 0.379, 0.1269], ["H", "8f", 0.033, 0.4683, 0.3967], ["H", "8f", 0.0559, 0.2046, 0.4669], ["H", "8f", 0.0908, 0.0456, 0.8692], ["H", "8f", 0.1107, 0.2661, 0.8017], ["O", "8f", 0.1046, 0.3148, 0.6915], ["O", "8f", 0.2205, 0.2086, 0.2964], ["N", "8f", 0.0057, 0.297, 0.4227], ["N", "8f", 0.1174, 0.2433, 0.859], ["N", "8f", 0.1387, 0.0396, 0.043], ["N", "8f", 0.1921, 0.3977, 0.6766], ["N", "8f", 0.225, 0.2626, 0.8903], ["N", "8f", 0.244, 0.0353, 0.0607]], "relaxed_in": "r²SCAN+rVV10", "starting_structure": "a measured one from the Crystallography Open Database"}, "values": {"filled_shells": {"C 2p": {"electrons_per_atom": 2.2, "centre_eV": -6.11, "lower_mark_eV": -11.0, "upper_mark_eV": -1.1}, "H 1s": {"electrons_per_atom": 0.5, "centre_eV": -7.81, "lower_mark_eV": -10.7, "upper_mark_eV": -4.5}, "O 2p": {"electrons_per_atom": 4.4, "centre_eV": -3.78, "lower_mark_eV": -8.7, "upper_mark_eV": -1.5}, "N 2p": {"electrons_per_atom": 3.2, "centre_eV": -5.65, "lower_mark_eV": -10.0, "upper_mark_eV": -1.3}}, "shares_within_0.3_eV_of_the_valence_band_top_percent": {"N 2p": 67, "C 2p": 20, "O 2p": 10, "H 1s": 1, "the rest": 2}, "shares_within_0.3_eV_of_the_conduction_band_bottom_percent": {"N 2p": 53, "O 2p": 36, "C 2p": 8, "H 1s": 1, "the rest": 3}, "shares_of_the_highest_filled_state_percent": {"N 2p": 72, "C 2p": 18, "O 2p": 8, "the rest": 2}, "shares_of_the_lowest_empty_state_percent": {"N 2p": 52, "O 2p": 35, "C 2p": 7, "H 1s": 1, "the rest": 4}}, "ground_state": {"method": "r²SCAN+rVV10", "program": "our DFT code", "energy_above_hull_meV_per_atom": 500, "magnetic_order": "none"}, "notes_on_the_results": {"notes": ["What a shell has below the lowest energy that is counted, as in the 2s bands of N, O and F, is left out, so its count can be short. That limit may run through a band here, so the marks and centres of C 2p, H 1s and N 2p may depend on it.", "The remaining notes are on the crystal's structure and ground state.", "Another structure of this formula, a measured one (COD 7124690) in space group P2_1, made of separate C₂H₄O₂N₆ molecules whose atoms are bonded differently, lies 28 meV per atom below the crystal."]}, "run_times": {"this_property": ["Our DFT code, r²SCAN+rVV10 single point with density of states (56 atoms, 108 k-points, 676-point k-mesh for the density of states): 4.3 min on 16 vCPUs (Intel Xeon)."]}}